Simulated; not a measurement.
{"formula": "Ag3ScF6", "space_group": "P6_322", "property": "Raman spectrum", "method": {"name": "harmonic modes at Γ, from force constants, Born charges and Raman tensors by perturbation theory in r²SCAN, with Placzek's formula for a powder's areas at 532 nm and 300 K, off resonance", "program": "The DFT code, with our own scripts for the modes, their symmetries and their areas", "known_error": "In our tests on 40 insulators, half of 110 measured Raman lines were met within 1.4%, and nine in ten within 7%; the line of largest area was the one that is measured strongest in 8 of 10 crystals (whose spectra we took from memory), and no efficiency was set against a measured one."}, "notes": ["Strongest means of largest area. Widths aren't calculated, and a narrow line may stand taller.", "Only a few kinds of bond are examined in naming a mode's motion, so it may also stretch others.", "Polar modes are given at their transverse frequencies, with only the Raman area that is scattered within about 15 cm⁻¹ of those. Their longitudinal and oblique waves scatter at other frequencies, and are left out of the lines, the total and the shares.", "The remaining notes are on the crystal's structure and ground state.", "r²SCAN puts Cu's and Ag's filled d levels too high, so such a compound's gap is typically 1 to 2 eV too narrow, and can close."], "caution": "Some of these results are doubtful; see the notes after them.", "values": {"lines_allowed_by_symmetry": 23, "strongest_line_cm-1": 248, "strongest_line_percent_of_area": 30, "strongest_line_efficiency_1e-9_per_cm_per_sr": 24, "total_efficiency_1e-9_per_cm_per_sr": 81, "lines": [{"frequency_cm-1": 37, "symmetry": "E2", "area_percent_of_strongest": null, "kinetic_energy_and_motion": "Ag 68%, F 23%"}, {"frequency_cm-1": 44, "symmetry": "E1", "area_percent_of_strongest": null, "kinetic_energy_and_motion": "Ag 78%, F 22%"}, {"frequency_cm-1": 51, "symmetry": "E2", "area_percent_of_strongest": 6, "kinetic_energy_and_motion": "Ag 76%, F 24%"}, {"frequency_cm-1": 67, "symmetry": "E2", "area_percent_of_strongest": 9, "kinetic_energy_and_motion": "Ag 81%"}, {"frequency_cm-1": 68, "symmetry": "A1", "area_percent_of_strongest": 13, "kinetic_energy_and_motion": "Ag 97%"}, {"frequency_cm-1": 70, "symmetry": "E1", "area_percent_of_strongest": 4, "kinetic_energy_and_motion": "Ag 59%, F 38%"}, {"frequency_cm-1": 78, "symmetry": "E2", "area_percent_of_strongest": 12, "kinetic_energy_and_motion": "F 66%, Ag 26%"}, {"frequency_cm-1": 98, "symmetry": "E1", "area_percent_of_strongest": 6, "kinetic_energy_and_motion": "F 56%, Ag 39%"}, {"frequency_cm-1": 117, "symmetry": "E2", "area_percent_of_strongest": 36, "kinetic_energy_and_motion": "F 80%, Ag 20%; turns ScF₆ groups"}, {"frequency_cm-1": 125, "symmetry": "E1", "area_percent_of_strongest": 11, "kinetic_energy_and_motion": "F 62%, Ag 34%; stretches Ag–F"}, {"frequency_cm-1": 164, "symmetry": "E1", "area_percent_of_strongest": 2, "kinetic_energy_and_motion": "F 72%; bends ScF₆ groups"}, {"frequency_cm-1": 170, "symmetry": "E2", "area_percent_of_strongest": 2, "kinetic_energy_and_motion": "F 75%, Ag 17%; bends ScF₆ groups"}, {"frequency_cm-1": 214, "symmetry": "A1", "area_percent_of_strongest": 17, "kinetic_energy_and_motion": "F 97%; bends ScF₆ groups"}, {"frequency_cm-1": 217, "symmetry": "E1", "area_percent_of_strongest": 10, "kinetic_energy_and_motion": "F 91%; bends ScF₆ groups"}, {"frequency_cm-1": 233, "symmetry": "E2", "area_percent_of_strongest": 19, "kinetic_energy_and_motion": "F 93%; bends ScF₆ groups"}, {"frequency_cm-1": 248, "symmetry": "A1", "area_percent_of_strongest": 100, "kinetic_energy_and_motion": "F 100%; bends ScF₆ groups"}, {"frequency_cm-1": 258, "symmetry": "E2", "area_percent_of_strongest": "<1", "kinetic_energy_and_motion": "F 68%, Sc 26%; bends ScF₆ groups"}, {"frequency_cm-1": 266, "symmetry": "E1", "area_percent_of_strongest": 2, "kinetic_energy_and_motion": "F 76%, Sc 18%; bends ScF₆ groups"}, {"frequency_cm-1": 371, "symmetry": "E2", "area_percent_of_strongest": "<1", "kinetic_energy_and_motion": "F 99%; stretches Sc–F antisymmetrically"}, {"frequency_cm-1": 371, "symmetry": "E1", "area_percent_of_strongest": 20, "kinetic_energy_and_motion": "F 95%; stretches Sc–F antisymmetrically"}, {"frequency_cm-1": 420, "symmetry": "E1", "area_percent_of_strongest": 1, "kinetic_energy_and_motion": "F 63%, Sc 37%; stretches Sc–F antisymmetrically"}, {"frequency_cm-1": 422, "symmetry": "E2", "area_percent_of_strongest": 1, "kinetic_energy_and_motion": "F 60%, Sc 40%; stretches Sc–F antisymmetrically"}, {"frequency_cm-1": 505, "symmetry": "A1", "area_percent_of_strongest": 59, "kinetic_energy_and_motion": "F 100%; stretches Sc–F symmetrically"}], "optical_modes_by_where_symmetry_allows_them": {"Raman": "4A1 + 10E2", "infrared": "5A2", "Raman and infrared": "9E1", "neither Raman nor infrared": "5B1 + 5B2"}, "mean_electronic_permittivity": 2.79}, "structure": {"cell": {"a": 5.696, "c": 10.866}, "sites": [["Ag", "2a", 0, 0, 0], ["Ag", "4f", "1/3", "2/3", 0.5541], ["Sc", "2c", "1/3", "2/3", 0.25], ["F", "12i", 0.0649, 0.3748, 0.1363]], "relaxed_in": "r²SCAN", "starting_structure": "a calculated one from the Alexandria database"}, "ground_state": {"method": "r²SCAN", "program": "dft", "energy_above_hull_meV_per_atom": 45, "magnetic_order": "none"}, "notes_on_the_results": {"notes": ["Its lines under 50 cm⁻¹ aren't counted among the strongest, in the shares or in the efficiencies. They lie close to the laser's own line, and their areas go nearly as the inverse square of an unsure frequency. As calculated, and in percent of the strongest line above 50 cm⁻¹, those areas are 2 at 37 and 178 at 44 cm⁻¹.", "In the vibration at 248 cm⁻¹, with the largest move of an atom taken as 0.1 Å, the first-order changes of length include −0.03 to +0.08 Å for Ag–F (2.34 to 2.61 Å long, and changing most at 2.61).", "For the three strongest lines above 50 cm⁻¹, the sites with at least 15% of the kinetic energy are: F (100%) in the A1 line at 248 cm⁻¹; F (100%) in the A1 line at 505 cm⁻¹; F (80%) and Ag2 (18%) in the E2 line at 117 cm⁻¹. An element's sites are numbered in the structure's order.", "With a least direct gap of only 2.17 eV in r²SCAN, the Raman strengths are rough, and in our test a gap of 1.2 eV gave ZnO the wrong strongest line. They grow fast as a gap narrows, so any error in the gap shows in them, and a laser of 2.33 eV that is near the real gap, or above it, gives other strengths, by resonance.", "Its harmonic spectrum, by frozen waves, has a mode of 20i cm⁻¹ at M, so the crystal may distort at 0 K, and all of this is for the undistorted structure."]}, "run_times": {"this_property": ["r²SCAN DFPT Γ-point phonons, permittivity and Born charges with their ground state (20 atoms, 75 k-points, further k-points of its own for the field's response): 2.0 min on 16 vCPUs (Intel Xeon).", "r²SCAN DFPT Raman tensors and χ⁽²⁾ with their ground state (20 atoms, 48 k-points, further k-points of its own for the field's response): 5.5 min on 16 vCPUs (Intel Xeon).", "Together these used 2.0 vCPU-hours."]}}